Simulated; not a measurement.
{"formula": "Mn2Pd5Ga", "space_group": "Pbam", "property": "magnetocrystalline anisotropy and orbital moments", "method": {"name": "r²SCAN with spin–orbit coupling, in the projected form, by second variation, summed by tetrahedra, without the spins' canting", "program": "dft", "known_error": "On 20 ferromagnetic metals in our tests, given their measured structures and orders, it had the measured easy direction for 16 and the anisotropy constant within a factor of two for 10, but another order can reverse its sign. r²SCAN has no unique form for spins that can tilt. On 60 random magnets with small cells, in the DFT code but with smearing, older PAW data and coarser k-meshes, the spin–orbit part in its multicollinear form, which we trust less, differed from the projected form's by a median of 21%, and had the other sign for 6."}, "notes": ["The anisotropy field is 2K/M, the magnetic hardness is √(K/μ₀M²), and the bound on the energy product is for a coercivity as large as that field.", "The anisotropy is for 0 K, and includes the dipolar energy. We haven't tested the orbital moments against measurements.", "An element's sites are numbered as they come in the structure.", "The remaining notes are on the crystal's structure and ground state.", "r²SCAN can give a metal moments that are too large, or that the real one lacks, and can choose the wrong order."], "values": {"anisotropy_constant_MJ_per_m3": 0.14, "anisotropy_energy_meV_per_magnetic_atom": 0.052, "easy_axis": "c", "hard_axis": "b", "direction_is_clear_of_the_k_point_error": true, "anisotropy_field_T": 0.39, "magnetic_hardness_parameter": 0.46, "bound_on_the_energy_product_kJ_per_m3": 165, "spin_magnetisation_T": 0.92, "orbital_moments_μB": {"spins along c": {"Mn": 0.012, "Pd1": 0.013, "Pd2": 0.008, "Pd3": 0.013}, "spins along a": {"Mn": 0.013, "Pd1": 0.012, "Pd2": 0.01, "Pd3": 0.012}}}, "structure": {"cell": {"a": 5.438, "b": 10.663, "c": 4.058}, "sites": [["Mn", "4g", 0.1846, 0.1383, 0], ["Pd", "2b", 0, 0, 0.5], ["Pd", "4g", 0.1925, 0.3912, 0], ["Pd", "4h", 0.0686, 0.741, 0.5], ["Ga", "2d", 0, 0.5, 0.5]], "relaxed_in": "r²SCAN", "starting_structure": "a calculated one from the Alexandria database"}, "ground_state": {"method": "r²SCAN", "program": "dft", "energy_above_hull_meV_per_atom": 0, "magnetic_order": "ferromagnetic"}, "notes_on_the_results": {"notes": ["Spin–orbit coupling is added to the collinear state by second variation. In r²SCAN the spin moments within atomic spheres are Mn 4.18, Pd1 0.18, Pd2 0.16, Pd3 0.19, Ga −0.04 μB.", "The easiest direction is c. Spins along a cost 0.052 meV per magnetic atom more, and along b, the hardest, 0.080. The barrier between the first two is K = 0.142 MJ/m³, to within about 0.020 from the k-points and how they are summed.", "In meV per magnetic atom, the energy along a less that along c is made of +0.058 from spin–orbit coupling in second variation with smearing, +0.003 from removing the smearing and −0.008 from the dipolar fields between the atoms (without a sample's shape). Half the change in each element's spin–orbit energy is Mn −0.023, Pd +0.089, Ga −0.008. That splits what two elements cause together equally between them, and would add up to the first part if second order were exact.", "Orbital moments are means over a site's atoms, projected on orthogonalised (Löwdin) atomic orbitals, in second variation, and positive where parallel to the atom's spin.", "The dipolar part is summed over the spin density of the run without spin–orbit coupling. It leaves out each atom's field on itself, taking an atom to be all the points that lie nearest to it. With touching spheres as the atoms, it would be −0.009 meV per magnetic atom, in place of −0.008.", "In its projected form, r²SCAN sees the spin density only along the direction that is being tested, so a tilt of the spins away from that direction has no exchange field. Symmetry lets the spins cant when they lie along some of these directions. The projected form leaves out the energy of that canting, which can exceed the whole anisotropy, and reverse its sign.", "The finest k-mesh has 1,728 points. The directions' energies are summed on it by tetrahedra, which have no smearing but converge more slowly with the k-mesh. The density, the spin and orbital moments and the elements' shares have a Gaussian smearing of 0.1 eV. The PAW data and the cutoff, of 528 eV, are the defaults of the DFT code."]}, "run_times": {"this_property": ["r²SCAN single point (16 atoms, 216 k-points, spin-polarised): 37 s on 8 vCPUs (Intel Xeon).", "NumPy and SciPy, dipolar sum over the spin density: 7 s on 8 vCPUs (Intel Xeon).", "r²SCAN single point with force-theorem magnetic anisotropy, continued from the converged state (16 atoms, 216 k-points, 1,728-point k-mesh for the non-self-consistent bands, spin-polarised): 8.0 min on 8 vCPUs (Intel Xeon).", "Together these used 69 vCPU-minutes."]}}